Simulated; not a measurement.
{"formula": "Ce2NiN2", "space_group": "I4/mmm", "property": "electric field gradients and quadrupole couplings", "method": {"name": "r²SCAN", "program": "our DFT code", "known_error": "In our tests on 74 crystals, none a known magnet or with a U, 83 quadrupole couplings lay typically 10% from the measured ones, but small ones can be far off, and in four salts with nearly degenerate d orbitals Fe's Mössbauer splittings were mostly 1.6 to 3 times too large."}, "notes": ["The gradients are for atoms at rest. Vzz is the tensor's principal value of largest size. A coupling is the size of eQVzz/h, for the isotope's tabulated quadrupole moment Q (Stone, IAEA, INDC(NDS)-0833, 2021).", "Spin–orbit coupling is left out, which can move the gradients at and beside Ce. In our tests it moved some heavy elements' by next to nothing, and Bi's in Bi₂Se₃ by over half.", "The gradient at Ni is less sure than the known error says. In our repeats of gradients over 0.3 × 10²¹ V/m² that passed our other checks, our DFT code's and VASP's sizes differed by over a quarter at 17 of 48 sites of Ni and 12 of 44 of Ir, against 4% of all others.", "The gradients are those of the magnetic state, whose order, uneven filling of the orbitals or slight distortion can give a site a gradient or an asymmetry that the structure's symmetry forbids. Where it makes a site's atoms differ, the largest is given. An NQR line leaves out the hyperfine field of that order, which would split it.", "The remaining notes are on the crystal's structure and ground state.", "r²SCAN leaves the 4f electron of trivalent Ce at the Fermi level, which can make an insulator a metal. A partly filled 4f shell has several states in r²SCAN, and a calculation can end in one that is up to 0.1 eV per atom above the lowest."], "caution": "Some of these results are doubtful; see the notes after them.", "structure": {"cell": {"a": 3.593, "c": 11.898}, "sites": [["Ce", "4e", 0, 0, 0.3539], ["Ni", "2a", 0, 0, 0], ["N", "4e", 0, 0, 0.1581]], "relaxed_in": "r²SCAN", "starting_structure": "a calculated one from the Alexandria database"}, "values": {"sites": {"Ce": {"Vzz_1e21_V_per_m2": null}, "Ni": {"Vzz_1e21_V_per_m2": -4.98, "asymmetry": 0.0, "isotope": "61Ni", "quadrupole_coupling_size_MHz": 19.5, "highest_NQR_line_MHz": 9.76}, "N": {"Vzz_1e21_V_per_m2": 1.03, "asymmetry": 0.0, "Vzz_axis": "along c (towards a neighbouring Ni)", "isotope": "14N", "quadrupole_coupling_size_MHz": 0.507, "highest_NQR_line_MHz": 0.38}}}, "ground_state": {"method": "r²SCAN", "program": "our DFT code", "energy_above_hull_meV_per_atom": 0, "magnetic_order": "antiferromagnetic"}, "notes_on_the_results": {"notes": ["In 10²¹ V/m², Vzz comes out as +14.9 (asymmetry 0.00) at Ce. That isn't given as a value, since the f shell may be partly filled, and this calculation can't be relied on for which of its orbitals are filled.", "By Löwdin's projections, N's p orbital along the axis of Vzz holds 1.35 electrons, and the two across it 1.39 each on average. These counts move charge from anions to cations, so they compare only between sites with like neighbours, and to about 0.03 electron. In our tests an imbalance of under 0.2 electron followed the gradient poorly.", "At Ni, a coarser mesh of k-points may change the gradient by up to a quarter, or by 0.04 × 10²¹ V/m² where it is small.", "The remaining notes are on the crystal's structure and ground state.", "Only some starts reach its moments, and DFT often gives such a metal moments that the real one lacks, so this one's may not be real."]}, "run_times": {"this_property": ["Our DFT code, r²SCAN single point with electric field gradients (5 atoms, 6,561 k-points, spin-polarised): 76 s on 16 vCPUs (AMD EPYC).", "Our DFT code, r²SCAN single point with electric field gradients (5 atoms, 2,700 k-points, spin-polarised): 2.5 min on 4 vCPUs (AMD EPYC).", "Our DFT code, r²SCAN single point (5 atoms, 1,125 k-points, spin-polarised): 1.9 min on 4 vCPUs (AMD EPYC).", "Together these used 38 vCPU-minutes."]}}